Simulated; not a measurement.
{"formula": "Ti4Ru5Sn", "space_group": "P4/mmm", "property": "optical response and colour of a metal", "method": {"name": "r²SCAN", "program": "dft", "known_error": "In our tests on 21 metals, its reflectance near 633 nm missed the measured one by 4 percentage points in the median, but by 19 to 28 in copper, TiN and AuAl₂, and in an earlier test by 38 in VN."}, "notes": ["The spectrum is that of independent particles, without local fields or spin–orbit coupling. The free electrons' damping isn't calculated, but taken as 0.1 eV. The transitions between bands are smeared by 0.1 eV, and their lifetimes, which would smooth peaks and dips, are left out.", "A reflectance is a flat surface's at normal incidence, and the colour is that of its mirror reflection in daylight. They and ε are means over polarisations. The film is free-standing and has that mean ε, and the sunlight is AM1.5G. The sphere is far smaller than the wavelength, and a value for a range is a mean over photon energy.", "The lowest plasmon is taken as the first energy at which ε₁ rises through zero with an ε₂ under 2, or under 5 if that zero is sharp. The strongest peak of energy loss can lie far higher. Over 8 eV ε₁ often grazes zero, so the plasmon can be many eV wide, and another zero could have counted. Its energy hasn't been tested against measurement."], "values": {"unscreened_plasma_energy_of_free_electrons_eV": 3.1, "least_unscreened_plasma_energy_over_polarisations_eV": 1.01, "polarisation_of_plasmon_and_onset": "across c", "lowest_plasmon_eV": 14.01, "interband_onset_eV": null, "reflectance_percent": {"450 nm": 61, "550 nm": 57, "633 nm": 58, "650 nm": 57}, "permittivity_at_633_nm": {"ε1": 22, "ε2": 34}, "interband_ε2": {"0.5 eV": 19, "0.75 eV": 21, "1 eV": 17, "1.25 eV": 19, "1.5 eV": 26, "2 eV": 35, "3 eV": 29, "5 eV": 14}, "colour_CIELAB": {"L*": 81, "a*": 2, "b*": -3, "C*": 3}, "sunlight_absorbed_by_an_opaque_piece_percent": 44, "daylight_through_a_10_nm_film_percent": 12, "width_of_hyperbolic_range_eV": 0.16, "absorption_of_a_small_sphere_in_water_um2_per_um3": {"400 to 700 nm": 6.6, "700 to 1350 nm": 2.1}, "mean_interband_ε2_from_800_to_2500_nm": 20}, "structure": {"cell": {"a": 3.093, "c": 15.459}, "sites": [["Ti", "2g", 0, 0, 0.0985], ["Ti", "2g", 0, 0, 0.2962], ["Ru", "1c", 0.5, 0.5, 0], ["Ru", "2h", 0.5, 0.5, 0.1971], ["Ru", "2h", 0.5, 0.5, 0.3926], ["Sn", "1b", 0, 0, 0.5]], "relaxed_in": "r²SCAN", "starting_structure": "a calculated one from the Alexandria database"}, "ground_state": {"method": "r²SCAN", "program": "dft", "energy_above_hull_meV_per_atom": 56, "magnetic_order": "none"}, "notes_on_the_results": {"notes": ["The free electrons' plasma energy is 3.10 eV (3.7 across c and 1.0 along c). The plasmon is given for light polarised across c, where the crystal conducts best. That polarisation's ε₁ first rises through zero at 0.67 eV, but with an ε₂ of 17 that is too damped to count as a plasmon. The lowest zero that is sharp, or has little loss, is the plasmon at 14.01 eV.", "Up to 8 eV, the mean ε₂ of the transitions between bands has local peaks of 23 at 0.6 eV, 36 at 2.1 eV and 38 at 2.7 eV. For light polarised across c, the ε₂ of the transitions between bands is already over 1 at 0.3 eV, the lowest energy that is looked at, so no onset is given. A clear window, in which it stays under 1 just above the plasmon, is looked for only where the plasmon lies under 5 eV.", "The absorption of a small sphere of it in water has no strong, clear peak between 0.5 and 5 eV, but rises to 34 μm² per μm³ by 5 eV. The sphere's plasmon needs ε₁ near −3.5 and a small ε₂.", "From 0.3 eV, the lowest energy that is looked at, to 0.46 eV the crystal is hyperbolic: ε₁ is negative for one polarisation and positive for another, and in both larger in size than ε₂. The loss matters least at 0.32 eV, where ε is −97 + 54i across c and 53 + 16i along c. Its upper end is set by the negative ε₁, and just beyond it ε is −27 + 28i across c."]}, "run_times": {"this_property": ["r²SCAN single point with independent-particle optics (10 atoms, 392 k-points, 163 bands, k·p interpolation between the k-points): 2.0 min on 4 vCPUs (AMD EPYC)."]}}